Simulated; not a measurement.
{"formula": "RbIn2NpBr6", "space_group": "R3", "property": "effective masses", "method": {"name": "r²SCAN+rVV10 without spin–orbit coupling or phonons, as the bare bands' conductivity masses, averaged over each edge's carriers at 300 K", "program": "The DFT code and BoltzTraP2 26.3.1"}, "notes": ["A carrier's mass is the harmonic mean over directions.", "The distance to the next band is the least at one k-point, among the states within 0.1 eV of the edge.", "A density-of-states mass is that of one band with both spins which would hold as many carriers.", "The moments are held in their order, which a real crystal may have lost at 300 K. Another order, even of nearly the same energy, can halve or double a heavy mass.", "Values are capped at 50 mₑ. A heavier mass is only rough, and the interpolation's noise can make it far too light.", "In reality an actinide's 5f bands are much changed by spin–orbit coupling and by correlation, which are left out, so the figures for any edge that is made of them are only a rough guide.", "Coordinates of k are in the reciprocal axes of the conventional cell.", "The remaining notes are on the crystal's structure and ground state.", "A partly filled 5f shell has several states in r²SCAN, and a calculation can end in one that is up to 0.1 eV per atom above the lowest, with another gap and another ranking of the magnetic orders.", "The ground state's moments on neptunium are the spins alone, without the orbital moments that spin–orbit coupling brings. The real moments on neptunium, and their order, may be quite different, or they may vanish.", "r²SCAN puts the filled 5f levels of neptunium too high and the empty ones too low, so the real gap may be much wider than r²SCAN's, as it was by 1.5 to 2 eV in our tests of three dioxides.", "r²SCAN+rVV10 can choose the wrong magnetic order, or give one to a crystal that really has none."], "caution": "Some of these results are doubtful; see the notes after them.", "structure": {"cell": {"a": 8.324, "c": 18.881}, "sites": [["Rb", "3a", 0, 0, 0], ["In", "3a", 0, 0, 0.2313], ["In", "3a", 0, 0, 0.7522], ["Np", "3a", 0, 0, 0.5293], ["Br", "9b", 0.0701, 0.3399, 0.1204], ["Br", "9b", 0.0823, 0.6873, 0.2992]], "relaxed_in": "r²SCAN+rVV10", "starting_structure": "a calculated one from the Alexandria database"}, "values": {"electron_mass_mₑ": "over 50", "electron_masses_by_direction_mₑ": {"in the ab plane": "over 50", "along c": "over 50"}, "electron_density_of_states_mass_mₑ": 18, "effective_density_of_conduction_states_at_300_K_per_cm3": 1.9e+21, "conduction_bottom_at": "zone-boundary point k = (0, 0.5, 1)", "distance_to_the_next_conduction_band_of_its_spin_eV": 0.09, "distance_to_the_conduction_bottom_of_the_other_spin_eV": 0.64, "hole_mass_mₑ": "over 50", "hole_masses_by_direction_mₑ": {"in the ab plane": "over 50", "along c": "over 50"}, "hole_density_of_states_mass_mₑ": 15, "effective_density_of_valence_states_at_300_K_per_cm3": 1.4e+21, "valence_top_at": "zone-boundary point k = (0, 0, 1.5)", "distance_to_the_next_valence_band_of_its_spin_eV": 0.11, "distance_to_the_valence_top_of_the_other_spin_eV": 0.84}, "ground_state": {"method": "r²SCAN+rVV10", "program": "dft", "energy_above_hull_meV_per_atom": 80, "magnetic_order": "ferromagnetic", "kind_of_order_is_decided_in_this_method": false}, "notes_on_the_results": {"notes": ["The conduction band comes within 0.02 eV of its bottom at the zone-boundary point k = (0, 0, 1.5) too.", "Electrons, whose edge lies at the zone-boundary point k = (0, 0.5, 1): 190 mₑ in the ab plane and 160 along c, with a harmonic mean of 180. Their band comes within 0.02 eV of that edge at the zone-boundary point k = (0, 0, 1.5), where the gap counts as direct. Their density-of-states mass, that of one band with both spins which would hold as many carriers as all their valleys do, is 17.7 mₑ. At the edge's own wavevector, the next band of its spin lies 0.10 eV higher. Among the states within 0.1 eV of the edge, that vertical distance falls to about 0.09 eV. The other spin's edge lies about 0.64 eV higher.", "Holes, whose edge lies at the zone-boundary point k = (0, 0, 1.5): 160 mₑ in the ab plane and 1700 along c, with a harmonic mean of 230. Their density-of-states mass, that of one band with both spins which would hold as many carriers as all their valleys do, is 14.9 mₑ. At the edge's own wavevector, the next band of its spin lies 0.17 eV lower. Among the states within 0.1 eV of the edge, that vertical distance falls to about 0.11 eV. The other spin's edge lies about 0.84 eV lower.", "HSE06 puts the valence top at Γ, so the holes' masses may differ from these.", "The gap of these bands, 1.92 eV, is well under HSE06's, 3.54, so their edges may be other states than the real ones, or have other shapes.", "The remaining notes are on the crystal's structure and ground state.", "The crystal's relaxation moved far from the starting structure.", "The magnetic order is undecided, since the lowest states are too close to rank with confidence. The spins lie 7.9 Å or more apart and hardly couple, so they would be paramagnetic at all but the lowest temperatures."], "on_the_method": {"known_error": "We have no test on magnets or on bands as narrow as its electrons' and holes', whose masses depend strongly on the functional, and whose real carriers often hop as small polarons."}}, "run_times": {"this_property": ["r²SCAN+rVV10 single point with band energies, 4 runs (10 atoms, 128 k-points, spin-polarised): from 34 s (bands at 30 k-points) to 4.4 min (bands at 320 k-points) on 16 vCPUs, summing to 10 min.", "BoltzTraP2, band interpolation and Boltzmann transport (10 atoms, 7 bands, 33 irreducible k-points): 5 s on 4 vCPUs (AMD EPYC).", "Together these used 2.7 vCPU-hours."]}}